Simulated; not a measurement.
{"formula": "Ba2YBiO6", "space_group": "R-3", "property": "band gap under pressure", "method": {"name": "r²SCAN, from cells of slightly less and more volume with the shape and atoms relaxed, at 0 K", "program": "dft", "known_error": "In our tests of r²SCAN on nine mostly stiff crystals without moments, the gap's dE/d ln V was on average 1.0 eV from the measured one and its dE/dP 7 meV per GPa, though a soft crystal's error per GPa can be many times that."}, "notes": ["The slopes leave out spin–orbit coupling, which can change them.", "The remaining notes are on the crystal's structure and ground state.", "The gap in r²SCAN is typically 20 to 30% too narrow, by our tests."], "caution": "Some of these results are doubtful; see the notes after them.", "structure": {"cell": {"a": 6.09, "c": 14.818}, "sites": [["Ba", "6c", 0, 0, 0.2505], ["Y", "3a", 0, 0, 0], ["Bi", "3b", 0, 0, 0.5], ["O", "18f", 0.011, 0.4622, 0.2479]], "relaxed_in": "r²SCAN", "starting_structure": "a calculated one from the Alexandria database"}, "values": {"gap_slope_with_pressure_meV_per_GPa": 59.7, "gap_slope_with_log_volume_eV": -7.58, "least_direct_gap_slope_with_log_volume_eV": -7.58, "hydrostatic_bulk_modulus_GPa": 127}, "ground_state": {"method": "r²SCAN", "program": "dft", "energy_above_hull_meV_per_atom": 0, "band_gap_eV": 2.75, "band_gap_with_spin_orbit_eV": 2.79, "magnetic_order": "none"}, "notes_on_the_results": {"notes": ["With 2% less and more volume (steps of 0.02 in ln V), and the shape and atoms relaxed, the pressure changes by +2.65 and −2.42 GPa, which is a bulk modulus of 127 GPa. Each 1% of volume changes a by 0.31% and c by 0.38%.", "The r²SCAN gap changes by +153 meV when squeezed and by −150 meV when stretched, so dE/d ln V is −7.58 eV and dE/dP is 59.7 meV per GPa.", "The gap stays direct, so the least direct gap has nearly the same slope.", "Its elastic constants didn't settle whether the structure is mechanically stable, and these results are for it with its symmetry kept."]}, "run_times": {"this_property": ["r²SCAN relaxation in a fixed cell, 5 runs (10 atoms, 6×6×6 k-mesh): from 5 s (1 step) to 11 s (4 steps) on 16 vCPUs (AMD EPYC), summing to 44 s.", "r²SCAN single point with band energies, 3 runs (10 atoms, 4×4×4 k-mesh, bands at 43 k-points): 9 to 10 s each on 4 vCPUs (AMD EPYC), summing to 29 s.", "Together these used 14 vCPU-minutes."]}}